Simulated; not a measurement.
{"title": "A matched pair for the selective deposition of Co: CoCp₂, with aniline as the inhibitor, on Cu(111) and on SiOCH", "precursor": "CoCp₂ [bis(cyclopentadienyl)cobalt]", "inhibitor": "aniline", "co-reactant": "H₂ [hydrogen]", "series": ["Selective deposition: each precursor, after aniline, on two surfaces. The first is bare Cu(111), and the second is methylated amorphous SiO₂ (a model of SiOCH), with 2.8 Si–CH₃ and 1.4 OH per nm²", "Selective deposition: CoCp₂ [bis(cyclopentadienyl)cobalt], after each inhibitor, on two surfaces. The first is bare Cu(111), and the second is methylated amorphous SiO₂ (a model of SiOCH), with 2.8 Si–CH₃ and 1.4 OH per nm²"], "method": "Plane-wave PAW DFT, on periodic slabs. Learned potentials quenched any glass and proposed the poses and paths, and r²SCAN+rVV10 refined the lowest, so it gives the structures, bond lengths and charges. The other functionals' energies are single points on those structures, with hybrids only where the slab has a gap. A lower pose or path may exist, and only a few sorts of first reaction were searched. On a layer those were up to three sorts at what is left of the surface, and one attack on the inhibitor.", "known_errors": "Such calculations failed our test of whether they predict a measured selectivity. A kinetic rule, which we fixed beforehand, turned their energies into a call of growth on one surface, on the other, or with no selectivity. It was right for 22 of 50 published cases (44%), where always saying “no selectivity” is right for 25. Of the 25 selective cases it got 6 and had 3 backwards, and it called 9 of the other 25 selective. Where all the functionals agreed it was right for 19 of 38. On 24 further cases it got 11, as does that same guess. This tests the slabs, the energies and that rule together, and says nothing of any one energy's accuracy. The simpler comparisons of rates that are given here weren't tested themselves, and neither they nor the methods' agreement should be read as a forecast of whether or where a film grows. Each surface is one small, ideal patch, which is taken to stay as it is. A rate is that of the most reactive site that was found, however scarce, so a face with few such sites can seem as reactive as one with many. Steps, grain boundaries, dirt, later reactions, the precursor's decomposition in the gas and the growth of nuclei are left out, so a ratio of first steps' rates isn't a film's selectivity. This method's transition states missed our check against measurements: r²SCAN+rVV10 put 18 of 19, mostly of small molecules on silicon and metals, lower against the gas than experiments do, and was off by 0.38 eV on average (76% of their mean size, or 3.7 decades in a rate at 250 °C), and rev-vdW-DF2 by 0.30 eV (59%). A second check judged r²SCAN+rVV10's mean errors by pass marks that we fixed beforehand. Its measurements are mostly of small molecules, and its desorptions mostly of weakly bound ones, near 200 K. The 55 free-energy barriers to desorption from metals were 22% off, mostly too high, which passes, but is no better than guessing one value for all (rev-vdW-DF2 was 30% off, mostly too low, and misses). Without Au and Ag r²SCAN+rVV10's error is 32%, which would miss. The 31 on bare oxides and graphite were 18% off, which passes (rev-vdW-DF2 was 29% off, and misses). The 20 prefactors of desorption were 1.5 decades off, mostly too high, which only just passes, but is no better than guessing one value for all. The 16 free-energy barriers to a first reaction on metals were 26% off, mostly too low, which misses (rev-vdW-DF2 was 26% off, mostly too low, and misses). The 14 free-energy barriers to a layer's decomposition on metals were 51% off, mostly too high, which misses, and is no better than guessing one value for all (rev-vdW-DF2 was 50% off, and misses). The worst was four times too high, in a perfect layer that left its fragments no free site, and 3 more layers gave no value. The 10 chances that a precursor reacts at a collision were 4.2 decades off, too high in 8, which misses, and is no better than guessing one value for all (rev-vdW-DF2 was 4.0 decades off, too high in 8, and misses). About half of those references are our estimates from the dose that saturates a face, whereas the calculation is for its best site. The 12 chances that H₂ or CH₄ reacts at a collision with a metal were 1.6 decades off, too high in 12, which passes (rev-vdW-DF2 was 1.0 decades off, too high in 10, and passes). The 43 full layers' densities were 27% off, which misses. On metals the outcome was right for 42 of 43 molecules that react on heating, and 18 of 27 that leave whole, which misses. Another 5 of its slowest cases hadn't ended. No rate was checked for a precursor of Mo, Ru or Hf, on a native oxide, or for any precursor on a layer. The SiOCH slab may not be in its lowest form. ", "definitions": "Energies are electronic ones, in eV, with no zero-point term. A binding energy, a top and a reaction energy count from the surface and the molecule apart, and are negative where they lie lower. A reaction's top is its highest saddle, or what stands in for one, and its products may lie higher still. Its barrier is that top above the whole molecule's bound state, as it's given. No barrier was searched between that state and the gas or a path's start, so the desorption barrier is taken as the binding's size. A reaction's values are those of the site where its path was followed, and its product may lie lower at another. A table of the fastest reaction's rates takes each method's own fastest at each temperature. But on a layer each reaction's way in from the gas was followed too, and gives the top where it's the harder step. A layer's loss counts from the intact layer, with any co-reactant apart. It's that of one of the better-held molecules, so a weaker one may go sooner, and the last ones later. A method that has no value for it is given r²SCAN+rVV10's in the fates. Those and the uptakes are a freshly dosed layer's, before any co-reactant. A star marks what is bound to the surface, and ·H a molecule or ligand that has taken up a hydrogen.", "rates": {"about": "Rates are by transition-state theory, from each named method's energies on r²SCAN+rVV10's structures, with a value for each temperature. The spread is the range of the methods' logarithms. rev-vdW-DF2 and optB88-vdW are close kin, so their agreement shows little. Gases are ideal, with their translation, rigid rotation, symmetry number and spin. Calculated vibrations are r²SCAN+rVV10's harmonic ones, of the whole molecule and of the surface's light atoms that it engages. A small imaginary one counts as real, and any under 50 cm⁻¹ is raised to that. Estimated vibrations come from a rule of ours, which turns a gas's rigid motions into soft vibrations and is fitted to calculated ones, so their prefactors are only typical ones. On 919 calculated states, most of them outside that fit, it misses the free energy's thermal part by 12% on average (about 13-fold in a rate at 280 °C), and by far more with bulky ligands, so it's shifted to match a like calculated state where there is one. For a bulky precursor that is bonded or reacting on an insulator's layer, that shift instead comes from fits of ours to how tightly its structure is held, made on about 4,000 calculated states. With each face left out in turn, they miss those states' thermal part by 5% on average (about threefold in a rate at 250 °C). They're less sure in the most crowded states, and at a top that is no saddle. On a conductor's layer the same fits are used, and are less sure, since they were made on insulators. They're corrected there by half of their mean miss on the clean face, for that precursor or else for others. Every site is taken to cover 0.2 nm², to match the calculated one, to ignore its neighbours and to trap each molecule that strikes it while it's empty. Desorption follows from that by detailed balance. “At once” marks a constant over kT/h, about 10¹³ s⁻¹, where this theory fails and no spread is given. A reaction's rate is how fast an unreacted site is converted for good, if that were its only reaction. A product can fall back until its by-product leaves, or until a further step uses it up, which is assumed to take a second. Only the time that a site spends unreacted is counted, so a rate can exceed that step's. A layer's group that leaves as a molecule counts as lost only once it's in the gas. An H atom that splits off an arriving molecule on a metal is assumed not to return. The rate includes the wait for a molecule, so it can't exceed the collisions, and methods that all reach that limit may still differ on the barrier. Tunnelling, other conformers and a weakly bound molecule's free gliding are left out, so the spread isn't the whole error. These are single steps on an ideal face, and not rates of growth.", "celsius": [150, 250, 350], "pressures_Pa": {"precursor": 10, "inhibitor": 100, "co-reactant": 100}}, "surfaces": {"Cu(111)": {"is": "bare Cu(111)", "work_function_eV": {"r²SCAN+rVV10": 4.93}}, "SiOCH": {"is": "methylated amorphous SiO₂ (a model of SiOCH), with 2.8 Si–CH₃ and 1.4 OH per nm²", "note": "This is one patch of 1.5 nm² of one glass, whose sites differ from each other and from other patches'. It has strained small rings, and hollows about 5 Å deep. Its methyls are all on top, where a real low-k film also has them inside, and often pores.", "slab's_band_edges_from_the_vacuum_eV": {"r²SCAN+rVV10": {"highest_filled": -7.73, "lowest_empty": -1.43}, "HSE06-D3(BJ)": {"highest_filled": -8.57, "lowest_empty": -1.24}}}}, "precursor_on_the_clean_surfaces": {"Cu(111)": {"cell": "0.88 nm², 64 atoms before the gas, 4×4 k-points and 510 eV", "whole_molecule": {"held_by": "no bond or hydrogen bond, going by distances", "shortest_distances_Å": {"its C to the face's Cu": 2.84}, "bader_charge_of_the_bound_molecule_e": 0.29, "binding_energy_eV": {"r²SCAN+rVV10": -1.14, "rev-vdW-DF2": -1.07, "optB88-vdW": -1.14, "spread": "0.07 eV (6%)"}, "vibrations": "calculated", "desorption": {"log10_prefactor_per_second_at_250_C": 17.0, "log10_rate_constant_per_second": {"r²SCAN+rVV10": [4.9, 7.2, 8.8], "rev-vdW-DF2": [5.7, 7.9, 9.3], "optB88-vdW": [4.9, 7.2, 8.8], "spread": [0.8, 0.7, 0.5]}}}, "fastest_reaction_by_r²SCAN+rVV10_at_250_C": {"equation": "CoCp₂ → C₁₀H₉Co* + H*, by C–H scission", "doubts": ["Some of these results are doubtful; see the notes after them."], "sort": "scission of one of its C–H bonds", "lengths_at_its_top_Å": {"C–H, parting": 1.6}, "bader_charge_of_the_gas's_atoms_at_its_end_e": -0.29, "reaction_energy_eV": {"r²SCAN+rVV10": -1.13, "rev-vdW-DF2": -0.85, "optB88-vdW": -0.84, "spread": "0.29 eV (26%)"}, "vibrations": "calculated", "log10_prefactor_per_second_at_250_C": 11.8, "notes_on_the_results": {"doubts": ["By r²SCAN+rVV10 at 250 °C its H could return within a second, so its rate holds only if that H is carried off.", "Its reaction energy is that of a lower form of the product, to which no way was calculated."]}}, "other_reactions": [{"equation": "CoCp₂ → Co(C₅H₅)* + C₅H₅*", "doubts": ["Some of these results are doubtful; see the notes after them."], "r²SCAN+rVV10": {"reaction_energy_eV": -1.71}, "notes_on_the_results": {"doubts": ["Its saddle is DFT's version of a proposed path's top, and wasn't joined to the reactants and the product, so a higher one may lie on the way.", "On its path the molecule comes near its periodic image, so the values include that contact."]}}, {"equation": "CoCp₂ → CoC₅H₅* + C₅H₅*", "no_result": "DFT followed it, but its top, its product or its rate was unsound, so its values are left out. As calculated it wasn't clearly faster than those that are given, though it might be."}]}, "SiOCH": {"cell": "1.45 nm², 109 atoms before the gas, 1×1 k-points and 540 eV", "whole_molecule": {"held_by": "no bond or hydrogen bond, going by distances", "shortest_distances_Å": {"its Co to the face's H": 2.72}, "bader_charge_of_the_bound_molecule_e": 0.03, "binding_energy_eV": {"r²SCAN+rVV10": -0.69, "rev-vdW-DF2": -0.6, "optB88-vdW": -0.83, "HSE06-D3(BJ)": -0.74, "spread": "0.23 eV (33%)"}, "vibrations": "calculated", "desorption": {"log10_prefactor_per_second_at_250_C": 17.1, "log10_rate_constant_per_second": {"r²SCAN+rVV10": [10.3, 11.6, 12.5], "rev-vdW-DF2": [11.4, 12.5, "at once"], "optB88-vdW": [8.7, 10.3, 11.4], "HSE06-D3(BJ)": [9.7, 11.2, 12.1], "spread": [2.7, 2.2, null]}}}, "fastest_reaction_by_r²SCAN+rVV10_at_250_C": {"equation": "O–H* + CoCp₂ → O–Co(C₅H₅)* + CpH", "doubts": ["Some of these results are doubtful; see the notes after them."], "sort": "exchange of its C₅H₅ with the face's O–H", "lengths_at_its_top_Å": {"O–H, parting": 0.97, "H–C, forming": 1.96, "Co–O, forming": 2.51}, "reaction_energy_with_the_by_product_in_the_gas_eV": {"r²SCAN+rVV10": 0.81, "rev-vdW-DF2": 1.31, "optB88-vdW": 1.03, "HSE06-D3(BJ)": 0.22, "spread": "1.09 eV (135%)"}, "the_same_with_the_product_settled_to_a_lower_form_which_the_rates_do_not_use_eV": {"r²SCAN+rVV10": 0.68, "rev-vdW-DF2": 1.2, "optB88-vdW": 0.87, "HSE06-D3(BJ)": 0.08, "spread": "1.12 eV (165%)"}, "desorption_barrier_of_the_by_product_eV": {"r²SCAN+rVV10": 1.24, "rev-vdW-DF2": 1.6, "optB88-vdW": 1.68, "HSE06-D3(BJ)": 0.57, "spread": "1.11 eV (90%)"}, "vibrations": "calculated", "log10_prefactor_per_second_at_250_C": 13.0, "notes_on_the_results": {"doubts": ["The total spin changes on its way, and that crossing wasn't calculated."]}}}}, "inhibitor_on_the_clean_surfaces": {"Cu(111)": {"cell": "0.88 nm², 64 atoms before the gas, 4×4 k-points and 510 eV", "whole_molecule": {"held_by": "1 bond between its N and the face's Cu", "shortest_distances_Å": {"its N to the face's Cu": 2.21}, "bader_charge_of_the_bound_molecule_e": 0.06, "binding_energy_eV": {"r²SCAN+rVV10": -1.18, "rev-vdW-DF2": -0.86, "optB88-vdW": -0.96, "spread": "0.32 eV (27%)"}, "vibrations": "calculated", "desorption": {"log10_prefactor_per_second_at_250_C": 17.2, "log10_rate_constant_per_second": {"r²SCAN+rVV10": [4.3, 6.8, 8.4], "rev-vdW-DF2": [8.1, 9.8, 11.0], "optB88-vdW": [6.9, 8.9, 10.2], "spread": [3.8, 3.0, 2.6]}}}, "fastest_reaction_by_r²SCAN+rVV10_at_250_C": {"equation": "aniline → NHPh* + H*, by N–H scission", "doubts": ["Some of these results are doubtful; see the notes after them."], "sort": "scission of its N–H bond", "lengths_at_its_top_Å": {"N–H, parting": 1.62}, "bader_charge_of_the_gas's_atoms_at_its_end_e": -0.78, "vibrations": "calculated", "log10_prefactor_per_second_at_250_C": 12.5, "notes_on_the_results": {"doubts": ["By r²SCAN+rVV10 at 250 °C its H could return within a second, so its rate holds only if that H is carried off.", "Its reaction energy is that of a lower form of the product, to which no way was calculated."]}}, "other_reactions": [{"equation": "aniline → C₆H₆N* + H*, by C–H scission"}]}, "SiOCH": {"cell": "1.45 nm², 109 atoms before the gas, 1×1 k-points and 540 eV", "whole_molecule": {"held_by": "1 hydrogen bond between its N and the face's H and 1 hydrogen bond between its H and the face's O", "shortest_distances_Å": {"its N to the face's H": 1.87, "its H to the face's O": 2.24}, "bader_charge_of_the_bound_molecule_e": 0.06, "binding_energy_eV": {"r²SCAN+rVV10": -0.93, "rev-vdW-DF2": -0.91, "optB88-vdW": -1.13, "HSE06-D3(BJ)": -1.05, "ωB97M-V": -0.98, "spread": "0.22 eV (24%)"}, "vibrations": "calculated", "desorption": {"log10_prefactor_per_second_at_250_C": 17.6, "log10_rate_constant_per_second": {"r²SCAN+rVV10": [7.8, 9.7, 10.9], "rev-vdW-DF2": [8.1, 9.9, 11.1], "optB88-vdW": [5.4, 7.8, 9.3], "HSE06-D3(BJ)": [6.3, 8.5, 9.9], "ωB97M-V": [7.2, 9.2, 10.5], "spread": [2.7, 2.1, 1.8]}}}, "fastest_reaction_by_r²SCAN+rVV10_at_250_C": {"equation": "aniline → NHPh* + H*, by N–H scission, opening one of the face's Si–O bonds", "doubts": ["Some of these results are doubtful; see the notes after them."], "sort": "scission of its N–H bond", "lengths_at_its_top_Å": {"N–H, parting": 1.48, "O–Si, parting": 1.95, "H–O, forming": 1.08, "N–Si, forming": 1.84}, "bader_charge_of_the_gas's_atoms_at_its_end_e": -0.11, "vibrations": "calculated", "log10_prefactor_per_second_at_250_C": 12.2, "notes_on_the_results": {"doubts": ["By r²SCAN+rVV10 at 250 °C its product mostly falls back, so its rate rests on the assumed further step, and would be higher if that is quicker."]}}, "other_reactions": [{"equation": "OH* + aniline → NHPh* + H₂O", "r²SCAN+rVV10": {"reaction_energy_with_the_by_product_in_the_gas_eV": 0.24}}]}}, "inhibitor_layers": {"Cu(111)": {"form": "a layer of C₆H₆N from aniline, held by N–Cu bonds (aniline → C₆H₆N* + ½ H₂)", "height_Å": 6.4, "bonds_to_the_face": {"N–Cu": {"for_each_molecule": 2.0, "mean_Å": 2.04}}, "share_of_the_face_hidden_from_above": 1.0, "widest_opening_from_above_Å": 0.1, "widest_opening_with_one_missing_Å": 1.8, "energy_of_adding_the_first_eV": {"r²SCAN+rVV10": -0.46, "rev-vdW-DF2": -0.1, "optB88-vdW": -0.18, "spread": "0.36 eV (78%)"}, "notes_on_the_results": {"doubts": ["At 200 °C, with the inhibitor at 100 Pa and what it gives off at 0.1 Pa, this layer's free energy is about 1.2 eV a cell above that of the clean face, by r²SCAN+rVV10 and a lone molecule's thermal terms. So it would fill only with more of the inhibitor, or less of that gas."]}}, "SiOCH": {"form": "a layer of C₆H₆N and H from aniline, held by N–Si bonds, in which each molecule has opened one of the face's own bonds (aniline → C₆H₆N* + H*)", "doubts": ["Some of these results are doubtful; see the notes after them."], "height_Å": 5.3, "bonds_to_the_face": {"N–Si": {"for_each_molecule": 1.0, "mean_Å": 1.73}}, "hydrogen_bonds": {"the face's O–H to its N": {"for_each_molecule": 0.2, "mean_Å": 1.81}}, "share_of_the_face_hidden_from_above": 0.88, "widest_opening_from_above_Å": 2.2, "widest_opening_with_one_missing_Å": 3.1, "face's_protons_left_in_the_cell": {"O–H": 8}, "energy_of_adding_the_first_eV": {"r²SCAN+rVV10": -0.95, "rev-vdW-DF2": -0.88, "optB88-vdW": -1.04, "HSE06-D3(BJ)": -1.04, "ωB97M-V": -0.98, "spread": "0.16 eV (17%)"}, "notes_on_the_results": {"doubts": ["By r²SCAN+rVV10 this form wouldn't be taken up in 100 s at 100 Pa and then stay for a second, between 100 and 300 °C, so the layer may not form.", "Its first molecule's energy is -0.95 eV in r²SCAN+rVV10, where the separate calculation of its reactions on the clean face gave -0.54, at another site or in another pose or cell.", "The layer with a hole lies 0.5 eV above the best packing of as many molecules, and one of its face's atoms is 3.3 Å from its place on the clean face. So the hole may be more reactive than a site that was never filled."]}}}, "precursor_on_a_full_layer": {"Cu(111)": {"note": "These take the layer as given, though r²SCAN+rVV10 doesn't show it to stay at 350 °C.", "not_searched": ["The clean face's reaction CoCp₂ → CoC₅H₅* + C₅H₅* wasn't searched here."], "whole_molecule": {"held_by": "no bond or hydrogen bond, going by distances", "shortest_distances_Å": {"its H to an inhibitor's H": 2.2}, "height_of_its_Co_above_the_undisturbed_layer's_highest_heavy_atom_Å": 3.7, "bader_charge_of_the_bound_molecule_e": 0.27, "binding_energy_eV": {"r²SCAN+rVV10": -0.58, "rev-vdW-DF2": -0.61, "optB88-vdW": -0.77, "spread": "0.19 eV (33%)"}, "vibrations": "estimated", "desorption": {"log10_prefactor_per_second_at_250_C": 16.5, "log10_rate_constant_per_second": {"r²SCAN+rVV10": [10.9, 12.0, 12.7], "rev-vdW-DF2": [10.5, 11.7, 12.4], "optB88-vdW": [8.6, 10.1, 11.1], "spread": [2.3, 1.9, 1.6]}}}}, "SiOCH": "It wasn't calculated, since this layer isn't shown to stay at any of these temperatures, by any of the methods."}, "precursor_on_a_layer_with_one_molecule_missing": {"Cu(111)": {"note": "These take the layer as given, though r²SCAN+rVV10 doesn't show it to stay at 350 °C.", "not_searched": ["The clean face's reaction CoCp₂ → CoC₅H₅* + C₅H₅* wasn't searched here."], "whole_molecule": {"held_by": "no bond or hydrogen bond, going by distances", "shortest_distances_Å": {"its H to an inhibitor's C": 2.64}, "height_of_its_Co_above_the_undisturbed_layer's_highest_heavy_atom_Å": 3.0, "bader_charge_of_the_bound_molecule_e": 0.3, "binding_energy_eV": {"r²SCAN+rVV10": -0.75, "rev-vdW-DF2": -0.77, "optB88-vdW": -0.96, "spread": "0.21 eV (28%)"}, "vibrations": "estimated", "desorption": {"log10_prefactor_per_second_at_250_C": 16.5, "log10_rate_constant_per_second": {"r²SCAN+rVV10": [8.9, 10.3, 11.3], "rev-vdW-DF2": [8.6, 10.2, 11.2], "optB88-vdW": [6.4, 8.3, 9.6], "spread": [2.5, 2.0, 1.7]}}}, "fastest_reaction_by_r²SCAN+rVV10_at_250_C": {"equation": "CoCp₂ → C₁₀H₉Co* + H*, by C–H scission", "doubts": ["Its way in between the inhibitors wasn't followed all the way from the gas, and may have a higher point.", "Some of these results are doubtful; see the notes after them."], "sort": "scission of one of its C–H bonds", "lengths_at_its_top_Å": {"C–H, parting": 1.77}, "reaction_energy_eV": {"r²SCAN+rVV10": 1.69, "rev-vdW-DF2": 2.57, "optB88-vdW": 2.24, "spread": "0.88 eV (52%)"}, "vibrations": "estimated", "log10_prefactor_per_second_at_250_C": 10.6, "notes_on_the_results": {"doubts": ["By r²SCAN+rVV10 at 250 °C its H could return within a second, so its rate holds only if that H is carried off.", "Its saddle wasn't followed down to the reactants and the products."]}}}, "SiOCH": "It wasn't calculated, since this layer isn't shown to stay at any of these temperatures, by any of the methods."}, "comparison": {"about": "These are calculated steps on ideal slabs, and no forecast of whether or where a film grows, even where the methods agree. A rule that we built on such steps called 22 of 50 published cases of selective deposition rightly (44%), where always saying “no selectivity” gets 25. What follows comes from the same states as the rates above. The precursor's uptake is how often an empty site gains it for at least a second. Where the bound molecule stays that long, every collision is assumed to count, less any that a calculated saddle before that state turns back. Otherwise it's the collisions times the chance of its likeliest reaction that leaves its central atom there. It has a range where a product can fall back or carry that atom off, or where the whole molecule, if it ignored its neighbours, would fill most sites but leaves within a second, as the further step that uses that state up takes a second or no time. Where r²SCAN+rVV10 has a by-product leave within that second, its calculated exit is the further step, and gives no range. By our own criterion the inhibitor stays where a lone molecule takes the layer's form within 100 s at 100 Pa, and then can't return to the gas within a second. A form that loses an H to a metal, or an acidic one to a bare metallic nitride's N or a metal's adsorbed O (whose hop to the metal is assumed), stays instead unless it's over 0.2 eV uphill in free energy, with that H adsorbed or gone as H₂ at 0.1 Pa, and always where we lack the H's energy. The layer is then taken to be complete, unless heat removes one of its molecules, or takes one over the top of a scission on a metal (other than a β hydrogen's), within a second, which may only thin it, and the precursor then has no rate. Nor has it where a form that wouldn't last crosses such a top, or loses one of two fragments other than H, sooner than it returns to the gas. Otherwise, where no form stays the surface is taken to be clean, though a few molecules may still break there, and where only another form does, whose layer wasn't calculated, the precursor has no rate. A layer is full by our own cut-off on what a further molecule gains, and a missing molecule's site is as it was before the inhibitor came. Further bonds, cross-links and reactions of a molecule's leftover ligands are left out, and only a few sorts of loss were searched. A form that has given off a by-product is assumed not to return, though on a hydroxylated oxide it might, by taking a neighbouring OH's proton.", "the_inhibitor's_fate": {"Cu(111)": {"note": "These leave out its decomposition, which has no calculated rate.", "r²SCAN+rVV10": ["stays but may not fill its layer", "stays only if its by-product can't return", "doesn't stay"], "rev-vdW-DF2": ["doesn't stay", "doesn't stay", "doesn't stay"], "optB88-vdW": ["doesn't stay", "doesn't stay", "doesn't stay"]}, "SiOCH": {"r²SCAN+rVV10": ["doesn't stay by the paths that were found", "doesn't stay by the paths that were found", "doesn't stay"], "rev-vdW-DF2": ["doesn't stay by the paths that were found", "doesn't stay by the paths that were found", "doesn't stay"], "optB88-vdW": ["doesn't stay by the paths that were found", "doesn't stay by the paths that were found", "doesn't stay"], "HSE06-D3(BJ)": ["doesn't stay by the paths that were found", "doesn't stay by the paths that were found", "doesn't stay"], "ωB97M-V": ["doesn't stay by the paths that were found", "doesn't stay by the paths that were found", "doesn't stay"]}}, "log10_of_the_precursor's_uptake_on_Cu(111)_over_that_on_SiOCH": {"without the inhibitor": {"r²SCAN+rVV10": [7.7, 6.0, 4.8], "rev-vdW-DF2": [10.5, 7.4, 5.4], "optB88-vdW": [6.9, 4.5, 3.0], "spread": [3.6, 2.9, 2.4]}}, "at_250_C": {"the inhibitor": "By r²SCAN+rVV10, on Cu(111) the inhibitor stays only if its by-product can't return, and on SiOCH it doesn't stay by the paths that were found. On Cu(111) the layer's form lasts only if the H that it loses is carried off. On Cu(111) the full layer's free energy is about 1.7 eV a cell above that of the clean face, with its by-product at 0.1 Pa, so it may not fill. On Cu(111) no rate is given for the layer's loss by heat or H₂. By rev-vdW-DF2 and optB88-vdW, on Cu(111) it doesn't stay.", "without the inhibitor": "By r²SCAN+rVV10, on Cu(111) the precursor is taken up by reacting (CoCp₂ → C₁₀H₉Co* + H*, by C–H scission), at about 10^1 s⁻¹. On Cu(111) that holds only if the H that it loses doesn't return. On SiOCH the precursor is taken up by reacting (O–H* + CoCp₂ → O–Co(C₅H₅)* + CpH), at about 10^-5 s⁻¹. Its calculated uptake is at least tenfold faster on Cu(111) by all 3 methods."}}, "run_times": {"about": "Measured hours of all the calculations that this pair draws on, most of which other records share. A card is a GPU.", "programs": ["dft", "dft", "PET-MAD-S 1.6.0", "dft-python", "simple-dftd3 1.7"], "r²SCAN+rVV10": {"core_hours": 2156.88, "card_hours": 0.27}, "rev-vdW-DF2": {"core_hours": 180.39}, "optB88-vdW": {"core_hours": 173.24}, "HSE06-D3(BJ)": {"core_hours": 25.66, "card_hours": 0.07}, "ωB97M-V": {"core_hours": 31.82, "card_hours": 0.15}, "searches, and other runs": {"core_hours": 667.84, "card_hours": 0.21}}}